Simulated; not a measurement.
{"formula": "Hf2Mo3Cr", "space_group": "R-3m", "property": "Bader charges", "method": {"name": "r²SCAN, with Bader's analysis of the density", "program": "our DFT code", "known_error": "In our tests on over 100 crystals, our DFT code's and VASP's mean charges of an element differed by 0.01 e in the median, and by about 0.3 e at most, in perchlorates, where our DFT code's match a calculation with all the electrons."}, "notes": ["A Bader charge is not an oxidation state: in a salt it's usually smaller, and in an alloy it also counts how the atoms share the space.", "Our own script averages the atoms' charges, and gives any maximum of the density on a bond between two like atoms of a non-metal or metalloid to those atoms.", "Electrons between the atoms, as in an electride, count as an atom's unless the density has a maximum there.", "The values leave out spin–orbit coupling.", "The remaining notes are on the crystal's structure and ground state.", "r²SCAN puts the magnetic metals Cr, Fe and Co too low in energy beside many of their compounds, so one that has been made can seem unstable, most of all where that element is among its competing phases.", "r²SCAN can give a metal moments that are too large, or that the real one lacks, and can choose the wrong order."], "structure": {"cell": {"a": 5.24, "c": 13.083}, "sites": [["Hf", "6c", 0, 0, 0.3749], ["Mo", "9d", 0.5, 0, 0.5], ["Cr", "3a", 0, 0, 0]], "relaxed_in": "r²SCAN", "starting_structure": "a calculated one from the Alexandria database"}, "values": {"mean_charges_e": {"Hf": 1.35, "Mo": -0.85, "Cr": -0.14}, "mean_basin_volumes_Å3": {"Hf": 15.0, "Mo": 19.8, "Cr": 14.4}}, "ground_state": {"method": "r²SCAN", "program": "our DFT code", "energy_above_hull_meV_per_atom": 31, "magnetic_order": "antiferromagnetic"}, "run_times": {"this_property": ["Our DFT code, r²SCAN single point with Bader charges (12 atoms, 500 k-points, spin-polarised): 27 s on 16 vCPUs (AMD EPYC)."]}}